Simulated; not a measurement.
{"material": "amorphous Al₂SiO₅", "defect": "Ge in place of Al", "method": "These results are calculated by density functional theory, in the hybrid HSE06 unless a key names another functional. The film is modelled by 6 periodic cells, with no surface, which were chosen from 8 for a low energy, a wide gap and few dangling bonds. First the learned potential PET-MAD-S 1.6 quenched them from the melt at about 70 K/ps, with springs to keep hot anions from pairing. r²SCAN then aged each by keeping whichever of over 100 local disturbances lowered it, and r²SCAN+rVV10 relaxed it to zero stress. Plain r²SCAN then relaxed its atoms once more. Each site is a random Al atom of a cell. The film only relaxes about the defect, and isn't melted or annealed with it, so an impurity that was there during growth may be bonded otherwise. Our plane-wave PAW DFT code relaxed each charge at fixed volume and spin, first in r²SCAN (500 eV) from distorted starts and from the neighbouring charges' structures, and then in HSE06 (450 eV) from the best of those, at the k-point (¼, ¼, ¼), with Γ too for the band edges. Spin–orbit coupling and zero-point motion are left out. Charged cells have Kumagai and Oba's correction, and vertical levels that of Gake et al., both in our own code, with the film's dielectric constants from perturbation theory in r²SCAN, at Γ in one to three of its cells.", "known_error": "In our tests, mostly on vacancies, H and main-group guests in oxides and nitrides, a site's thermodynamic level in HSE06 moved by 0.05 eV in VASP at the same structures (root mean square), by 0.2 in a cell four times as large, and by 0.2 with 60% more starts, which moved a mean of six sites by 0.1. Most hardly moved, and a few by 1 eV or more. Those starts moved HSE06's vertical levels by 0.4 eV, and formation energies in both HSE06 and r²SCAN by 0.2, apart from two sites in Si₃N₄. Where we compared them, HSE06's gaps of such cells lay from about 1.5 eV under measured ones (SiO₂ and AlN) to about 1 over (Nb₂O₅), so whether a level near an edge is in a real film's gap isn't settled.", "check_against_measurements": "In HSE06, eleven vertical levels in amorphous oxides were 0.9 eV from measured absorption, photoemission and detrapping energies (root mean square), which misses our bar of 0.6, though an absorption also has the attraction that these leave out. The error in a change was 1.2 eV, against 2.1 for predicting none. HSE06's thermodynamic levels in two silicate glasses failed against redox potentials in melts: under 80% of pairs were in order, and changes were worse than predicting none. A melt compensates each charge and these cells don't, and the errors follow the defect's charge, by about 1 eV for each unit.", "warnings": ["Some of these results are doubtful; see the notes after them."], "definitions": "A level is the Fermi level at which two relaxed charges are equal in energy, whatever barrier lies between them. A vertical level keeps the atoms of its first charge, and has no attraction between electron and hole. Each method's edges are its own highest filled and lowest empty levels of the same cell with nothing added. They can be tail states, and they and the film's own traps can lie on the miscoordinated atoms that a fast quench leaves. U is the level at which a charge gains an electron less that at which it loses one. It is given only at sites where every carrier is on or beside the defect, and the spin on the Ge changes in both steps with no bond between anions made or broken, so its mean needn't be the difference of the mean levels. A carrier counts as spread if under about half of it lies in a sphere of 15 atoms' volume. So small a cell can't hold a shallow, hydrogen-like state. A state with no unpaired electron is spin-restricted. Each method has its own state of each charge, which is the lowest that it found, except that one with a spread carrier has to be 0.7 eV lower to count, and one with a carrier trapped elsewhere 0.5 eV. Charges that weren't tried can be lower, as the film itself can trap further carriers. A bond is any contact within 0.45 Å of the covalent radii's sum that no third atom bridges at over 80°. Formation energies have the Fermi level at the method's own valence edge, and exchange atoms with Ge and fcc Al. They leave out what the glass itself gained, where undoing the defect shows a gain. If the Ge held all the change, its formal valence would be the charge plus 3. An atom's spin or share is that in its Voronoi cell.", "charges_tried": ["+1", "0", "−1"], "site": "4 of 6", "place_angstrom": [5.35, 3.77, 0.96], "bonds_of_the_Al_that_was_there_in_r2scan": "O at 1.75, O at 1.77, O at 1.82, O at 1.89, O at 2.09 Å", "the_host_cells_atoms_by_number_of_bonds_in_r2scan": {"Al": {"4": 18, "5": 10}, "O": {"2": 32, "3": 38}, "Si": {"4": 14}}, "structure_before_relaxing_made_from_the_r2scan_host": {"lattice_angstrom": [[10.926, -0.213, -0.21], [-0.213, 11.129, -0.059], [-0.21, -0.06, 11.373]], "positions_angstrom": {"Al1": [10.0, 1.47, 10.23], "Al2": [3.69, 10.87, 7.32], "Al3": [9.95, 1.62, 2.02], "Al4": [9.82, 5.96, 1.42], "Al5": [5.88, 5.99, 9.34], "Al6": [1.77, 3.12, 2.97], "Al7": [2.98, 7.51, 5.76], "Al8": [1.18, 3.18, 8.48], "Al9": [6.6, 6.09, 1.2], "Al10": [0.77, 9.32, 4.86], "Al11": [3.62, 2.87, 5.67], "Al12": [2.98, 0.71, 4.6], "Al13": [1.22, 1.07, 0.78], "Al14": [10.4, 7.32, 9.22], "Al15": [4.93, 5.33, 3.99], "Al16": [-0.33, 4.64, 10.4], "Al17": [6.81, 1.08, 1.18], "Al18": [8.68, 5.69, 7.91], "Al19": [7.74, 8.17, 2.34], "Al20": [1.74, 6.27, 3.67], "Al21": [2.37, 0.58, 9.77], "Al22": [8.44, 3.48, 0.31], "Al23": [7.26, 8.4, 8.08], "Al24": [7.61, 3.24, 8.7], "Al25": [5.52, 8.25, 11.41], "Al26": [3.51, 3.66, 9.93], "Al27": [5.66, 2.2, 3.63], "O28": [5.34, 9.38, 4.23], "O29": [8.39, 2.62, 10.13], "O30": [2.82, 9.08, 6.75], "O31": [9.15, 1.38, 6.06], "O32": [2.52, 2.31, 9.28], "O33": [1.54, 7.72, 4.74], "O34": [0.38, 2.98, 6.96], "O35": [2.25, 2.08, 1.72], "O36": [2.45, 2.41, 4.42], "O37": [8.39, 6.2, 6.28], "O38": [10.24, 5.56, 8.85], "O39": [7.21, 1.9, 4.26], "O40": [5.42, 5.12, 2.27], "O41": [2.62, 6.77, 0.73], "O42": [5.22, 10.34, 6.67], "O43": [9.47, 3.7, 5.05], "O44": [3.12, 6.6, 7.2], "O45": [8.81, 3.63, 7.47], "O46": [6.91, 8.36, 6.22], "O47": [1.99, 10.75, 8.23], "O48": [2.98, 0.13, 0.08], "O49": [5.92, 7.44, 8.49], "O50": [1.88, 10.49, 4.3], "O51": [1.28, 4.69, 0.01], "O52": [6.09, 6.08, 5.01], "O53": [2.08, 4.69, 8.91], "O54": [3.59, 1.15, 6.25], "O55": [0.25, 9.55, 6.5], "O56": [8.29, 6.78, 1.36], "O57": [5.67, 6.51, 10.99], "O58": [0.54, 6.9, 2.2], "O59": [9.47, 4.91, 2.76], "O60": [1.68, 9.13, 0.89], "O61": [0.85, 8.37, 8.78], "O62": [3.99, 8.98, 11.11], "O63": [0.04, 0.26, 2.01], "O64": [6.2, 10.88, 2.12], "O65": [6.89, 9.19, 10.92], "O66": [9.0, 0.02, 10.45], "O67": [-0.01, 2.99, 3.23], "O68": [3.73, 9.89, 2.17], "O69": [4.34, 0.44, 9.05], "O70": [3.47, 6.31, 4.38], "O71": [5.65, 2.29, 1.85], "O72": [9.34, 0.54, 3.49], "O73": [4.63, 0.71, 3.82], "O74": [8.29, 2.04, 1.42], "O75": [6.45, 0.58, 10.73], "O76": [9.64, 4.75, 0.12], "O77": [10.66, 2.08, 0.48], "O78": [7.29, 4.99, 8.88], "O79": [7.94, 7.64, 3.97], "O80": [6.95, 4.37, 0.49], "O81": [-0.22, 7.35, 11.19], "O82": [8.76, 7.52, 8.55], "O83": [-0.18, 3.1, 9.56], "O84": [0.68, 0.74, 10.4], "O85": [4.88, 2.62, 10.56], "O86": [8.56, 9.61, 1.85], "O87": [3.31, 4.0, 6.83], "O88": [7.45, 10.6, 5.13], "O89": [3.81, 4.4, 0.23], "O90": [4.84, 3.52, 4.49], "O91": [6.32, 2.11, 8.43], "O92": [10.36, 9.16, 3.6], "O93": [4.47, 4.92, 8.95], "O94": [2.35, 4.79, 2.47], "O95": [0.8, 5.05, 4.48], "O96": [7.27, 10.08, 8.53], "O97": [6.11, 7.85, 1.74], "Si98": [10.36, 4.15, 3.81], "Si99": [7.41, 10.44, 10.08], "Si100": [6.18, 9.73, 5.6], "Si101": [4.96, 10.42, 3.03], "Si102": [5.49, 1.43, 9.61], "Si103": [7.39, 6.96, 5.29], "Si104": [1.37, 9.35, 7.61], "Si105": [8.31, 0.87, 4.78], "Si106": [9.75, 2.86, 6.38], "Si107": [3.23, 5.19, 7.86], "Si108": [9.76, 10.24, 2.66], "Si109": [2.5, 5.15, 0.87], "Si110": [3.16, 9.81, 0.66], "Si111": [1.21, 7.61, 0.85], "Ge112": [5.35, 3.77, 0.96]}}, "gap_in_hse06_ev": 5.76, "gap_in_r2scan_ev": 4.61, "levels": [{"charges": "+1/0", "above_valence_edge_in_hse06_ev": 3.91, "below_conduction_edge_in_hse06_ev": 1.85, "above_valence_edge_in_r2scan_ev": 2.96}, {"charges": "0/−1", "above_valence_edge_in_hse06_ev": 3.24, "below_conduction_edge_in_hse06_ev": 2.52, "above_valence_edge_in_r2scan_ev": 2.43}, {"charges": "+1/−1", "above_valence_edge_in_hse06_ev": 3.57, "below_conduction_edge_in_hse06_ev": 2.19, "above_valence_edge_in_r2scan_ev": 2.69}], "vertical_levels": [{"from_charge": "0", "to_charge": "+1", "above_valence_edge_in_hse06_ev": 1.32, "below_conduction_edge_in_hse06_ev": 4.44}, {"from_charge": "0", "to_charge": "−1", "above_valence_edge_in_hse06_ev": 5.19, "below_conduction_edge_in_hse06_ev": 0.57}, {"from_charge": "−1", "to_charge": "0", "above_valence_edge_in_hse06_ev": 1.07, "below_conduction_edge_in_hse06_ev": 4.68}], "u_by_charge_in_hse06_ev": {"0": -0.67}, "states_in_hse06": [{"charge": "+1", "unpaired_electrons": 0, "lowest_of_the_charges_tried_at_fermi_levels": "below 3.57 eV", "formation_energy_in_r2scan_ev": 3.01, "correction_included_in_hse06_ev": 0.22, "bonds_of_the_added_Ge": "O at 1.68, O at 1.77, O at 1.88, O at 1.94, O at 2.10 Å", "other_minima": [{"uncorrected_energy_over_this_in_hse06_ev": 0.23, "unpaired_electrons": 0}], "unpaired_electrons_tried_in_either_method": [0], "starts": {"HSE06": 2, "r²SCAN": 8}, "largest_force_ev_per_angstrom": 0.013, "relaxed_positions_of_atoms_that_moved_over_0.15_angstrom": {"Al13": [1.47, 0.67, 0.86], "Al17": [7.58, -0.12, 1.18], "Al22": [8.57, 3.24, 0.32], "Al25": [5.7, 8.21, 11.13], "O28": [5.22, 9.33, 4.39], "O35": [2.13, 1.96, 1.72], "O42": [5.21, 10.34, 6.82], "O44": [3.28, 6.65, 7.14], "O46": [6.77, 8.26, 6.38], "O49": [6.1, 7.75, 9.18], "O50": [1.69, 10.6, 4.18], "O56": [8.36, 6.78, 1.51], "O57": [5.72, 6.33, 11.09], "O59": [9.45, 4.69, 2.66], "O62": [4.09, 8.88, 11.07], "O64": [6.14, 10.79, 2.28], "O65": [6.92, 9.66, 11.12], "O69": [4.25, 0.57, 9.02], "O71": [5.26, 2.33, 1.96], "O72": [9.44, 0.47, 3.66], "O74": [8.23, 1.54, 1.43], "O75": [6.52, 0.67, 10.31], "O76": [9.51, 4.83, 0.01], "O77": [10.27, 2.44, 0.51], "O78": [7.27, 5.09, 8.76], "O79": [7.83, 7.79, 4.06], "O80": [7.05, 4.22, 0.66], "O84": [0.73, 0.82, 10.57], "O86": [8.5, 9.77, 1.92], "O91": [6.15, 2.35, 8.26], "O92": [10.36, 9.03, 3.45], "O96": [7.5, 10.05, 8.45], "O97": [6.24, 7.93, 1.57], "Si99": [7.45, 10.67, 9.9], "Si102": [5.47, 1.55, 9.48], "Si110": [3.27, 9.67, 0.64]}}, {"charge": "0", "unpaired_electrons": 1, "carriers": "on or beside the defect", "formation_energy_in_r2scan_ev": 5.97, "bonds_of_the_added_Ge": "O at 1.84, O at 1.84, O at 1.93, O at 2.06 Å", "atoms_with_most_spin": [{"atom": "Ge112", "spin": 0.46}, {"atom": "O89", "spin": 0.15, "from_the_added_atom_angstrom": 2.1, "bonds": "Si at 1.62, Al at 1.78, Ge at 2.06 Å"}, {"atom": "O71", "spin": 0.14, "from_the_added_atom_angstrom": 1.8, "bonds": "Al at 1.77, Al at 1.80, Ge at 1.84 Å"}, {"atom": "O40", "spin": 0.1, "from_the_added_atom_angstrom": 1.9, "bonds": "Al at 1.80, Al at 1.86, Ge at 1.93 Å"}], "unpaired_electrons_tried_in_either_method": [1], "starts": {"HSE06": 1, "r²SCAN": 20}, "largest_force_ev_per_angstrom": 0.027, "relaxed_positions_of_atoms_that_moved_over_0.15_angstrom": {"Al27": [5.73, 2.14, 3.76], "O40": [5.48, 5.24, 2.41], "O51": [1.15, 4.78, 0.04], "O71": [5.83, 2.21, 1.99], "O89": [3.73, 4.59, 0.06], "Ge112": [5.21, 3.75, 1.22]}}, {"charge": "−1", "unpaired_electrons": 0, "carriers": "on or beside the defect", "lowest_of_the_charges_tried_at_fermi_levels": "above 3.57 eV", "formation_energy_in_r2scan_ev": 8.39, "correction_included_in_hse06_ev": 0.2, "bonds_of_the_added_Ge": "O at 1.87, O at 1.89, O at 1.98 Å", "other_minima": [{"uncorrected_energy_over_this_in_hse06_ev": 0.35, "unpaired_electrons": 0}], "unpaired_electrons_tried_in_either_method": [0, 2], "starts": {"HSE06": 2, "r²SCAN": 18}, "largest_force_ev_per_angstrom": 0.013, "relaxed_positions_of_atoms_that_moved_over_0.15_angstrom": {"Al4": [9.97, 5.85, 1.15], "Al9": [6.76, 6.09, 1.28], "Al15": [4.98, 5.36, 4.17], "Al16": [-0.54, 4.64, 10.36], "Al19": [7.87, 8.1, 2.42], "Al26": [3.47, 3.51, 9.88], "O32": [2.49, 2.26, 9.02], "O35": [2.26, 1.81, 1.95], "O40": [5.72, 5.27, 2.58], "O41": [2.54, 6.6, 0.51], "O51": [0.56, 5.07, 0.46], "O52": [6.0, 6.14, 5.29], "O53": [1.9, 4.74, 8.71], "O56": [8.45, 6.74, 1.45], "O58": [0.66, 6.99, 2.22], "O59": [9.61, 4.69, 2.44], "O60": [1.8, 9.08, 0.79], "O76": [9.22, 4.87, -0.2], "O80": [6.88, 4.33, 0.65], "O85": [4.81, 2.51, 10.39], "O87": [3.55, 4.04, 6.88], "O89": [2.71, 3.93, -0.15], "O93": [4.33, 4.98, 9.12], "Si109": [2.14, 5.04, 0.79], "Ge112": [5.14, 3.95, 1.22]}}], "notes_on_the_results": {"warnings": ["HSE06 often shares a hole between two O in silica, as at five of our six sites of Al there, where spin resonance finds it on one."]}}